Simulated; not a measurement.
{"formula": "Cu3N", "space_group": "Pm-3m", "property": "the optical frequencies, with the atoms that move in each", "method": {"name": "lattice dynamics at Γ, starting from the crystal as relaxed in LAK", "program": "VASP 6.6.1", "run_in": "LAK", "as_run": ["VASP calculated the vibrations at Γ from displacements in LAK, for the relaxed crystal."], "in_general": "The harmonic frequencies at the zone centre of the primitive cell are calculated in the ground state's own method and magnetic order, for a metal or an insulator. They leave out the longitudinal shift, anharmonicity and the rest of the zone, so they can't show that a crystal is stable. Against 15 or more crystals' measurements, r²SCAN's and HSE06's highest frequency was typically 2 or 3% off, more if soft. Our DFT code gives the force constants, or VASP the forces on displaced atoms, from which our own scripts take them. The scripts impose the crystal's symmetry and the acoustic sum rule, and find the modes."}, "notes": ["VASP calculated the vibrations at Γ from displacements in LAK, for the relaxed crystal."], "structure": {"cell": {"a": 3.859}, "sites": [["Cu", "3c", 0, 0.5, 0.5], ["N", "1b", 0.5, 0.5, 0.5]], "relaxed_in": "LAK", "starting_structure": "a measured one from the Crystallography Open Database"}, "values": {"lowest_optical_vibration_at_Γ_in_cm⁻¹": 89, "highest_vibration_at_Γ_without_the_longitudinal_shift_in_cm⁻¹": 632}, "notes_on_the_results": {"notes": ["Optical vibrations at Γ in cm⁻¹, each with the element that has the largest share of its kinetic energy: 89 (×3, 100% Cu), 137 (×3, 89% Cu), 632 (×3, 82% N). In a polar crystal these are the transverse frequencies.", "Each element's frequency in cm⁻¹, if one of its atoms moved in every primitive cell, all in step, with the other atoms held, as a root mean square over sites and directions: Cu 178 and N 575. That leaves out the forces between an atom and its own copies, the nearest 3.9 Å away, so an atom that moved alone could be far faster. The root mean square of all the frequencies at Γ, with the three acoustic ones as zero, is 326 cm⁻¹."]}, "run_times": {"this_calculation": ["VASP, LAK forces in one displaced cell for Γ phonons, 6 runs (4 atoms, 500 k-points): 32 to 53 s each on 16 vCPUs, summing to 4.1 min."]}}